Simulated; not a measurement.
{"formula": "RbAg2Sc3Te6", "space_group": "C2/m", "property": "Bader charges", "method": {"name": "r²SCAN+rVV10, with Bader's analysis of the density", "program": "our DFT code", "known_error": "In our tests on over 100 crystals, our DFT code's and VASP's mean charges of an element differed by 0.01 e in the median, and by about 0.3 e at most, in perchlorates, where our DFT code's match a calculation with all the electrons."}, "notes": ["Sites are numbered by element in the order of the structure's list, and are given only where an element's atoms differ by 0.05 e or more.", "A Bader charge is not an oxidation state: in a salt it's usually smaller, and in an alloy it also counts how the atoms share the space.", "Our own script averages the atoms' charges, and gives any maximum of the density on a bond between two like atoms of a non-metal or metalloid to those atoms.", "The values leave out spin–orbit coupling.", "The remaining notes are on the crystal's structure and ground state.", "r²SCAN+rVV10 puts Cu's and Ag's filled d levels too high, so such a compound's gap is typically 0.6 to 1.1 eV too narrow, and can close.", "With spin–orbit coupling a gap in r²SCAN+rVV10 is usually too narrow, so it needn't be nearer the real one than the gap without."], "values": {"mean_charges_e": {"Rb": 0.84, "Ag": 0.07, "Sc": 1.69, "Te": -1.01}, "charges_of_unlike_sites_e": {"Te1": -1.16, "Te2": -0.83, "Te3": -1.03}, "mean_basin_volumes_Å3": {"Rb": 33.5, "Ag": 21.8, "Sc": 11.7, "Te": 42.9}}, "structure": {"cell": {"a": 17.588, "b": 4.198, "c": 10.758, "beta": 111.56}, "sites": [["Rb", "2a", 0, 0, 0], ["Ag", "4i", 0.2873, 0, 0.0856], ["Sc", "2c", 0, 0, 0.5], ["Sc", "4i", 0.2862, 0, 0.3605], ["Te", "4i", 0.146, 0, 0.4417], ["Te", "4i", 0.3054, 0, 0.8374], ["Te", "4i", 0.4364, 0, 0.2981]], "relaxed_in": "r²SCAN+rVV10", "starting_structure": "a calculated one, made by putting other elements into a structure from the Materials Project or the Crystallography Open Database and relaxing it with the learned potential PET-OMat"}, "ground_state": {"method": "r²SCAN+rVV10", "program": "our DFT code", "energy_above_hull_meV_per_atom": 11, "magnetic_order": "none"}, "run_times": {"this_property": ["Our DFT code, r²SCAN+rVV10 single point with Bader charges (12 atoms, 108 k-points): 24 s on 16 vCPUs (Intel Xeon)."]}}